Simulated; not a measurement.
{"formula": "Ba3Si6O12N2", "space_group": "P-3", "property": "effective masses", "method": {"name": "r²SCAN without spin–orbit coupling or phonons, as the bare bands' conductivity masses, averaged over each edge's carriers at 300 K", "program": "The DFT code and BoltzTraP2 26.3.1"}, "notes": ["A carrier's mass is the harmonic mean over directions.", "The distance to the next band is the least at one k-point, among the states within 0.1 eV of the edge.", "The remaining notes are on the crystal's structure and ground state.", "The gap in r²SCAN is typically 20 to 30% too narrow, by our tests."], "caution": "Some of these results are doubtful; see the notes after them.", "values": {"electron_mass_mₑ": 0.53, "electron_masses_by_direction_mₑ": {"in the ab plane": 0.56, "along c": 0.49}, "electron_density_of_states_mass_mₑ": 0.52, "effective_density_of_conduction_states_at_300_K_per_cm3": 9.4e+18, "conduction_bottom_at": "Γ", "distance_to_the_next_conduction_band_eV": 1.31, "hole_mass_mₑ": 3.0, "hole_masses_by_direction_mₑ": {"in the ab plane": 3.5, "along c": 2.4}, "hole_density_of_states_mass_mₑ": 3.2, "effective_density_of_valence_states_at_300_K_per_cm3": 1.4e+20, "valence_top_at": "A", "distance_to_the_next_valence_band_eV": 0.01}, "structure": {"cell": {"a": 7.521, "c": 6.487}, "sites": [["Ba", "1a", 0, 0, 0], ["Ba", "2d", "1/3", "2/3", 0.102], ["Si", "6g", 0.1713, 0.4068, 0.6103], ["O", "6g", 0.0154, 0.3178, 0.4101], ["O", "6g", 0.0615, 0.3607, 0.8284], ["N", "2d", "1/3", "2/3", 0.5648]], "relaxed_in": "r²SCAN", "starting_structure": "a calculated one from the Materials Project"}, "ground_state": {"method": "r²SCAN", "program": "dft", "energy_above_hull_meV_per_atom": 0, "magnetic_order": "none"}, "notes_on_the_results": {"on_the_method": {"known_error": "We have no test on bands as narrow as its holes', whose masses depend strongly on the functional, and whose real carriers often hop as small polarons, while in our tests the electrons' masses of 12 semiconductors were 8% off HSE06's."}}, "run_times": {"this_property": ["r²SCAN single point with band energies, 5 runs (23 atoms, 36 k-points): from 4 s (bands at 36 k-points) to 43 s (bands at 239 k-points) on 16 vCPUs (AMD EPYC), summing to 1.8 min.", "BoltzTraP2, band interpolation and Boltzmann transport (23 atoms, 3 bands, 383 irreducible k-points): 5 s on 4 vCPUs (Intel Xeon).", "Together these used 29 vCPU-minutes."]}}